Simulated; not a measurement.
{"formula": "PbTe5O11", "space_group": "C2/c", "property": "effective masses", "method": {"name": "r²SCAN without spin–orbit coupling or phonons, as the bare bands' conductivity masses, averaged over each edge's carriers at 300 K", "program": "The DFT code and BoltzTraP2 26.3.1"}, "notes": ["A carrier's mass is the harmonic mean over directions.", "The distance to the next band is the least at one k-point, among the states within 0.1 eV of the edge.", "Spin–orbit coupling on its heavy atoms can change the masses markedly.", "Coordinates of k are in the reciprocal axes of the conventional cell.", "The remaining notes are on the crystal's structure and ground state.", "The gap in r²SCAN is typically 20 to 30% too narrow, by our tests.", "With spin–orbit coupling a gap in r²SCAN is usually too narrow, so it needn't be nearer the real one than the gap without."], "caution": "Some of these results are doubtful; see the notes after them.", "structure": {"cell": {"a": 19.121, "b": 4.482, "c": 25.889, "beta": 97.9}, "sites": [["Pb", "8f", 0.2466, 0.1361, 0.1834], ["Te", "8f", 0.0752, 0.4194, 0.9553], ["Te", "8f", 0.0906, 0.0802, 0.5774], ["Te", "8f", 0.091, 0.2375, 0.3236], ["Te", "8f", 0.0918, 0.2549, 0.7147], ["Te", "8f", 0.2424, 0.344, 0.5595], ["O", "8f", 0.01, 0.3187, 0.5936], ["O", "8f", 0.0392, 0.2395, 0.4813], ["O", "8f", 0.0835, 0.1319, 0.2432], ["O", "8f", 0.0899, 0.3681, 0.7955], ["O", "8f", 0.1103, 0.0029, 0.1506], ["O", "8f", 0.1161, 0.4341, 0.3973], ["O", "8f", 0.1435, 0.4461, 0.5797], ["O", "8f", 0.1878, 0.1787, 0.3289], ["O", "8f", 0.1898, 0.3028, 0.7262], ["O", "8f", 0.1922, 0.372, 0.4895], ["O", "8f", 0.2131, 0.0359, 0.0783]], "relaxed_in": "r²SCAN", "starting_structure": "a calculated one from the Materials Project"}, "values": {"electron_mass_mₑ": 3.1, "electron_masses_by_direction_mₑ": {"along b": 2.2, "at 5° from c": 3.2, "at 5° from the normal to the bc plane": 5.0}, "electron_density_of_states_mass_mₑ": 5.6, "effective_density_of_conduction_states_at_300_K_per_cm3": 3.4e+20, "conduction_bottom_at": "zone-boundary point k = (0.5, 0.5, 0)", "distance_to_the_next_conduction_band_eV": 0.0, "hole_mass_mₑ": 3.5, "hole_masses_by_direction_mₑ": {"along b": 2.3, "at 3° from c": 4.0, "at 3° from the normal to the bc plane": 5.5}, "hole_density_of_states_mass_mₑ": 4.4, "effective_density_of_valence_states_at_300_K_per_cm3": 2.3e+20, "valence_top_at": "near k = (1, 0.45, 0)", "distance_to_the_next_valence_band_eV": 0.0}, "ground_state": {"method": "r²SCAN", "program": "dft", "energy_above_hull_meV_per_atom": 1, "magnetic_order": "none"}, "notes_on_the_results": {"notes": ["The valence band comes within 0.02 eV of its top at the zone-boundary point k = (0.5, 0.5, 0) too.", "A check of the slopes at some points suggests that the interpolation makes the electrons about 10% too heavy.", "The remaining notes are on the crystal's structure and ground state.", "The ground state's band edges weren't searched for again with spin–orbit coupling, so its gap with that may be too wide."], "on_the_method": {"known_error": "We have no test on bands as narrow as its electrons' and holes', whose masses depend strongly on the functional, and whose real carriers often hop as small polarons."}}, "run_times": {"this_property": ["r²SCAN single point with band energies, 7 runs (68 atoms, 12 k-points): from 18 s (bands at 2 k-points) to 9.8 min (bands at 320 k-points) on 16 vCPUs, summing to 23 min.", "BoltzTraP2, band interpolation and Boltzmann transport (68 atoms, 19 bands, 411 irreducible k-points): 17 s on 4 vCPUs (AMD EPYC).", "Together these used 6.3 vCPU-hours."]}}